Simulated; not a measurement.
{"formula": "NiPtGa", "space_group": "Pnma", "property": "electric field gradients and quadrupole couplings", "method": {"name": "r²SCAN", "program": "our DFT code", "known_error": "These runs use's own PAW data, which differ from the ground state's."}, "notes": ["The gradients are for atoms at rest. Vzz is the tensor's principal value of largest size. A coupling is the size of eQVzz/h, for the isotope's tabulated quadrupole moment Q (Stone, IAEA, INDC(NDS)-0833, 2021).", "Spin–orbit coupling is left out, which can move the gradients at and beside Pt. In our tests it moved some heavy elements' by next to nothing, and Bi's in Bi₂Se₃ by over half.", "We haven't compared a gradient at Pt with measurement, so the known error doesn't cover it."], "caution": "Some of these results are doubtful; see the notes after them.", "values": {"sites": {"Ni": {"Vzz_1e21_V_per_m2": 1.31, "asymmetry": 0.71, "isotope": "61Ni", "quadrupole_coupling_size_MHz": 5.11, "highest_NQR_line_MHz": 2.77}, "Pt": {"Vzz_1e21_V_per_m2": -12.7, "asymmetry": 0.25, "Vzz_axis": "towards a neighbouring Pt"}, "Ga": {"Vzz_1e21_V_per_m2": 4.31, "asymmetry": 0.14, "isotope": "69Ga", "quadrupole_coupling_size_MHz": 17.8, "highest_NQR_line_MHz": 8.93}}}, "structure": {"cell": {"a": 5.412, "b": 3.91, "c": 7.502}, "sites": [["Ni", "4c", 0.1614, 0.25, 0.0692], ["Pt", "4c", 0.0461, 0.25, 0.7186], ["Ga", "4c", 0.213, 0.25, 0.3985]], "relaxed_in": "r²SCAN", "starting_structure": "a calculated one from the Open Quantum Materials Database"}, "ground_state": {"method": "r²SCAN", "program": "our DFT code", "energy_above_hull_meV_per_atom": 18, "magnetic_order": "none"}, "notes_on_the_results": {"notes": ["By Löwdin's projections in our DFT code, Pt's d orbitals hold 9.03 electrons, and dxy + dx²−y² − (dxz + dyz)/2 − dz² is +0.05, with z along the axis of Vzz. These counts move charge from anions to cations, so they compare only between sites with like neighbours, and to about 0.03 electron. A positive imbalance makes Vzz more positive, but uneven p orbitals, which aren't counted, often outweigh it.", "The gradient at Pt is what is left of large parts that cancel.", "The gradient at Ni is less sure than the known error says. In our repeats of gradients over 0.3 × 10²¹ V/m² that passed our other checks, our DFT code's and VASP's sizes differed by over a quarter at 17 of 48 sites of Ni, against 4% of the sites of most other elements.", "At Ni and Ga, a coarser mesh of k-points may change the gradient by up to a quarter, or by 0.04 × 10²¹ V/m² where it is small.", "The remaining notes are on the crystal's structure and ground state.", "Another structure of this formula, one from OQMD in space group C2/m, lies 7 meV per atom below the crystal."]}, "run_times": {"this_property": ["Our DFT code, r²SCAN single point with electric field gradients (12 atoms, 1,188 k-points): 89 s on 4 vCPUs (Intel Xeon).", "Our DFT code, r²SCAN single point with electric field gradients on a coarser k-mesh as a check (12 atoms, 560 k-points): 40 s on 4 vCPUs (Intel Xeon).", "Our DFT code, r²SCAN single point (12 atoms, 560 k-points): 53 s on 4 vCPUs (AMD EPYC).", "Together these used 12 vCPU-minutes."]}}